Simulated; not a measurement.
{"property": "charge levels of a point defect", "host": "wurtzite AlN", "formula": "AlN", "space_group": "P6_3mc", "defect": "Si on a site of Al", "symbol": "Si_Al", "method": "The defects' values and the gaps are calculated by DFT, and not measured. The main ones are the hybrid HSE06's, with PBE0's and r²SCAN's beside them where those were obtained. The program is the DFT code, a plane-wave PAW code, at 420 eV, with one mean-value k-point in each supercell. In every functional the cell is held at r²SCAN's lattice, and the host's sites and the distances between them are r²SCAN's. At each charge r²SCAN relaxed many starts in the small cell (sites, bonds made or broken, spins and random moves), and the best of those in the main cell. HSE06 then relaxed the best few at the charges that might be stable, with further starts where a carrier might settle on one atom. PBE0, whose gap is wider, relaxed HSE06's lowest states again. Charged cells have Kumagai and Oba's correction (Phys. Rev. B 89, 195205), by our own code, with the static permittivity. Band edges are the perfect crystal's in the same functional, a hybrid's from a coarse mesh plus r²SCAN's change to a fine one, and they aren't shifted to the measured gap. As a check of the size, r²SCAN's lowest structures were relaxed again in the large cell. There is no spin–orbit coupling, dispersion term or vibrational energy. Each run's spin is collinear and fixed. Open shells with no net spin were tried only on dangling bonds in a covalent crystal, or where some moments had turned over by themselves. Holes on separate anions were mostly tried only with parallel spins, so their net spin is undecided.", "known_error": "Against 60 measured levels of pairs, most of them in Si and none a deep one in an oxide, this method's HSE06 missed by 0.09 eV on average and by at most 0.42, so close levels or spins may be in the wrong order, and 14 of the 60 came out metastable or at or beyond a band's edge. Against 18 measured binding energies HSE06 missed by 0.21 eV on average and by at most 0.74, nearly always binding too strongly. Other functionals' values weren't checked against measurements. Levels in wide-gap oxides and nitrides are probably less sure, since they move with the share of exact exchange. The large cell moved about 95% of r²SCAN's levels and bindings by 0.09 eV or less, though it tends to move a layered host's further. Searching 61 defects again, with three times the random moves, found a lower state in HSE06 for 5 of them, by 0.2 to 0.5 eV, and at 7 of 183 stable charges.", "definitions": "Each charge has the lowest sites, shape and spin that were found for it, so a level may join states on unlike sites. Levels are thermodynamic. Stable charges, structures and unlabelled values are HSE06's. A level at or just beyond an edge is of a localised state, and may lie inside the real gap, above all where HSE06's is too narrow. Another functional's values are for the same charges, from its own valence band, and may lie outside its own gap. They're left out where no such state was obtained in it, or its lowest isn't counted. A state isn't counted if a carrier has over 30% of its weight spread on the far half of the atoms, so shallow, hydrogen-like levels are missing, and such a donor or acceptor shows as charged across the gap. Nor is one in which the host breaks down at an extreme charge, by joining its anions with more holes than the parts bring or by further atoms leaving their sites, though most that have a milder charge's shape do count, as do most pairs with v_O at +2. Such states weren't searched in full. A state's energy is its cell's less the perfect cell's, with its electrons exchanged at the valence band's top and no reservoir for its atoms. Its nearest atoms are in Å from its middle. An atom's moment is the spin in its share of the cell, which can be a neighbour's dangling bond's. A small v is a vacancy.", "notes_with_values_in_HSE06_unless_they_name_another_method": [], "band_gap_eV": {"HSE06": 5.6, "PBE0": 6.32, "r2SCAN": 4.88}, "stable_charges_in_HSE06": [1, -1], "charge_transition_levels": [{"transition": "(+1/-1)", "above_valence_band_eV": {"HSE06": 5.54, "PBE0": 5.92, "r2SCAN": 4.95, "r2SCAN_in_the_large_cell": 4.95}, "below_conduction_band_in_HSE06_eV": 0.06}], "levels_of_metastable_charges_between": [{"transition": "(0/-1)", "above_valence_band_eV": {"HSE06": 5.4, "PBE0": 5.77, "r2SCAN": 4.88, "r2SCAN_in_the_large_cell": 4.88}, "below_conduction_band_in_HSE06_eV": 0.2}], "states": [{"method": "HSE06", "charge": 1, "stable_for_fermi_levels_eV": [0.0, 5.54], "net_spin_μB": 0, "structure": "One Si lies on a 4-fold site of Al, with 4 N at 1.77 to 1.78 Å.", "energy_eV": {"HSE06": -100.576}, "of_which_Kumagai_Oba_correction_eV": 0.216, "nearest_atoms": ["Si 0.00 0.00 0.00", "N 1.46 0.84 -0.57", "N 0.00 -1.68 -0.57", "N -1.46 0.84 -0.57", "N 0.00 0.00 1.78"]}, {"method": "HSE06", "charge": 0, "stable_for_fermi_levels_eV": null, "net_spin_μB": 1, "structure": "One Si lies on a 4-fold site of Al, with 4 N at 1.80 to 1.91 Å. Its largest moments, in μB, are 0.25 on Si.", "energy_eV": {"HSE06": -94.9}, "of_which_Kumagai_Oba_correction_eV": 0}, {"method": "HSE06", "charge": -1, "stable_for_fermi_levels_eV": [5.54, 5.6], "net_spin_μB": 0, "structure": "One Si lies 0.63 Å from a 4-fold site of Al, with 3 N at 1.80 to 1.81 Å and 2 Al at 2.45 Å.", "energy_eV": {"HSE06": -89.499}, "of_which_Kumagai_Oba_correction_eV": 0.189, "nearest_atoms": ["Si 0.00 0.00 0.00", "N -0.62 1.47 -0.83", "N 0.96 -1.28 -0.83", "N -0.53 -0.30 1.71", "Al 2.44 -0.18 -0.12", "Al 1.07 2.21 -0.12", "N -2.08 -1.19 -0.75"], "next_state_found": {"method": "HSE06", "higher_by_eV": {"HSE06": 0.17}, "net_spin_μB": 0, "structure": "One Si lies on a 4-fold site of Al, with 3 N at 1.85 to 1.87 Å. Of the host's other atoms, these have drawn together: Al–N from 3.08 to 1.93 Å."}}, {"method": "HSE06", "charge": -2, "stable_for_fermi_levels_eV": null, "net_spin_μB": 1, "structure": "One Si lies 0.35 Å from a 4-fold site of Al, with 3 N at 1.83 to 2.02 Å. Of the host's other atoms, these have drawn together: Al–N from 3.08 to 1.97 Å. Its largest moments, in μB, are 0.29 on Si.", "energy_eV": {"HSE06": -83.169}, "of_which_Kumagai_Oba_correction_eV": 0.749}, {"method": "HSE06", "charge": -3, "stable_for_fermi_levels_eV": null, "net_spin_μB": 0, "structure": "One Si lies 0.50 Å from a 4-fold site of Al, with 2 N at 1.88 to 1.95 Å and 1 Al at 2.51 Å. Of the host's other atoms, these have drawn together: Al–N from 3.08 to 1.94 Å.", "energy_eV": {"HSE06": -77.134}, "of_which_Kumagai_Oba_correction_eV": 1.656}], "search": {"charges_tried": [-3, -2, -1, 0, 1, 2, 3], "r2SCAN_relaxations_in_the_small_cell": 375, "r2SCAN_relaxations_in_the_main_cell": 40, "HSE06_relaxations": 11}, "host_crystal": {"lattice": "relaxed in r²SCAN", "primitive_cell_Å": ["3.1066 0.0000 0.0000", "-1.5533 2.6904 0.0000", "0.0000 0.0000 4.9785"], "atoms_Å": ["Al 0.0000 1.7936 0.0010", "Al 1.5533 0.8968 2.4902", "N 0.0000 1.7936 1.9008", "N 1.5533 0.8968 4.3900"], "static_permittivity_in_r2SCAN_xx_yy_zz": [7.7, 7.7, 9.1], "supercells": {"small": {"atoms": 72, "nearest_image_Å": 9.6}, "main": {"atoms": 160, "nearest_image_Å": 12.4, "matrix": [[-4, 0, 0], [1, -2, 2], [2, 5, 0]], "k_point": [0.188, 0.145, 0.25]}, "large": {"atoms": 320, "nearest_image_Å": 15.9}}}, "run_times": ["search of many r²SCAN relaxations, four at a time, in the small cell, 7 runs (72 atoms): 322 to 794 s each on 16 vCPUs (AMD EPYC).", "r²SCAN relaxation, in the main cell, 41 runs: 26 to 191 s each on 8 vCPUs (AMD EPYC).", "HSE06 band edges, in the primitive cell (4 atoms): 8 s on 32 vCPUs (AMD EPYC).", "r²SCAN band edges, in the primitive cell, 2 runs (4 atoms): 6 to 10 s each on 32 vCPUs (AMD EPYC).", "HSE06 relaxation, in the main cell, 12 runs: 5 to 10 s each on one H100.", "r²SCAN relaxation, in the large cell: 29 s on 32 vCPUs (AMD EPYC).", "r²SCAN relaxation, in the large cell, 4 runs: 4 to 8 s each on one H100.", "PBE0 relaxation, in the main cell, 5 runs: 4 to 6 s each on one H100.", "PBE0 band edges, in the primitive cell (4 atoms): 9 s on 32 vCPUs (AMD EPYC)."]}